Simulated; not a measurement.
{"formula": "Sr4Se3S", "space_group": "R-3m", "property": "band gap", "method": {"name": "HSE06, without phonons or spin–orbit coupling, but for the values that name the coupling", "program": "dft", "known_error": "In our tests on 150 semiconductors to which it gave 1 to 4 eV, HSE06 missed the measured gap by 0.3 eV on average, and was up to about 1 eV too narrow in ionic ones."}, "notes": ["The change that spin–orbit coupling makes to the gap is from HSE06 made self-consistent with it.", "In our tests on 16 gaps under 4 eV, HSE06 with the coupling was 0.2 eV narrower than measured on average, and it can be 1 eV narrower in an ionic crystal.", "Coordinates of k are in the reciprocal axes of the conventional cell."], "values": {"band_gap_eV": 3.09, "gap_type": "indirect", "valence_top_at": "Γ", "conduction_bottom_at": "zone-boundary point k = (0, 0.5, 1)", "least_direct_gap_eV": 3.7, "least_direct_gap_at": "zone-boundary point k = (0, 0.5, 1)", "band_gap_with_spin_orbit_eV": 2.96, "least_direct_gap_with_spin_orbit_eV": 3.59}, "structure": {"cell": {"a": 4.373, "c": 42.869}, "sites": [["Sr", "6c", 0, 0, 0.127], ["Sr", "6c", 0, 0, 0.3757], ["Se", "3a", 0, 0, 0], ["Se", "6c", 0, 0, 0.2486], ["S", "3b", 0, 0, 0.5]], "relaxed_in": "r²SCAN+rVV10", "starting_structure": "a calculated one from the Materials Project"}, "ground_state": {"method": "r²SCAN+rVV10", "program": "dft", "energy_above_hull_meV_per_atom": 4, "band_gap_eV": 2.6, "magnetic_order": "none"}, "run_times": {"this_property": ["HSE06 single point with band energies (8 atoms, 49 k-points, bands at 3 k-points): 17 s on 16 vCPUs (AMD EPYC).", "r²SCAN+SOC single point with band energies (8 atoms, 25 k-points, with a search for the band edges over many further k-points): 9 s on 16 vCPUs (AMD EPYC).", "HSE06+SOC single point with band energies (8 atoms, 49 k-points, bands at 1 k-point): 2.2 min on 16 vCPUs (AMD EPYC).", "r²SCAN single point, 2 runs (8 atoms): 5 s (49 k-points) and 12 s (196 k-points) on 4 vCPUs (AMD EPYC).", "r²SCAN single point with band energies, 2 runs (8 atoms, 49 k-points): 9 s (bands at 9 k-points) and 11 s (bands at 41 k-points) on 4 vCPUs (AMD EPYC).", "Together these used 45 vCPU-minutes."]}}